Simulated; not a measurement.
{"formula": "Mg3Pd6Cu", "space_group": "P2_1/m", "property": "electric field gradients and quadrupole couplings", "method": {"name": "r²SCAN", "program": "dft", "known_error": "In our tests on 74 crystals, 83 quadrupole couplings of various elements lay typically 10% from the measured ones, and within 25% four times in five, though small ones can be far off."}, "caution": "Some of these results are doubtful; see the notes after them.", "structure": {"cell": {"a": 7.469, "b": 4.455, "c": 9.524, "beta": 108.99}, "sites": [["Mg", "2e", 0.0473, 0.25, 0.391], ["Mg", "2e", 0.2788, 0.25, 0.9888], ["Mg", "2e", 0.8562, 0.25, 0.7836], ["Pd", "2e", 0.1626, 0.25, 0.6844], ["Pd", "2e", 0.3567, 0.25, 0.2984], ["Pd", "2e", 0.5637, 0.25, 0.8686], ["Pd", "2e", 0.6539, 0.25, 0.1785], ["Pd", "2e", 0.7442, 0.25, 0.4874], ["Pd", "2e", 0.9621, 0.25, 0.085], ["Cu", "2e", 0.4564, 0.25, 0.5828]], "relaxed_in": "r²SCAN", "starting_structure": "a calculated one from the Alexandria database"}, "values": {"sites": null}, "ground_state": {"method": "r²SCAN", "program": "dft", "energy_above_hull_meV_per_atom": 32, "magnetic_order": "none"}, "notes_on_the_results": {"notes": ["The gradients are for atoms at rest. Vzz is the tensor's principal value of largest size, in 10²¹ V/m², and η its asymmetry. C_Q is the size of eQVzz/h, for ⁶³Cu, which has spin 3/2 and Q = −220 mb (Stone, IAEA, INDC(NDS)-0833, 2021). A site's number counts its element's sites in the structure's order. None is given as a value, since a gradient at Cu didn't settle.", "The gradient at Cu didn't settle, since its Vzz of about +0.34 changes by 0.08 on a coarser mesh of k-points.", "Vzz at other sites: Mg1 +0.22, Mg2 +0.20, Mg3 −0.13, Pd1 +3.90, Pd2 −1.51, Pd3 +4.42 (with η = 0.82, so of unsure sign), Pd4 −0.18, Pd5 −1.39, Pd6 −4.95. Vzz at Pd4 is unsure, since it changes much with the k-points.", "At another element's site that isn't called unsure, a coarser mesh of k-points may change the gradient by up to a quarter, or by 0.04 × 10²¹ V/m² where it is small."]}, "run_times": {"this_property": ["r²SCAN single point with electric field gradients, 2 runs (20 atoms): 15 s (288 k-points) and 80 s (616 k-points) on 16 vCPUs."]}}